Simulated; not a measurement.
{"formula": "Ba12Au6N", "space_group": "R-3", "property": "electric field gradients and quadrupole couplings", "method": {"name": "r²SCAN", "program": "dft", "known_error": "These runs use's own PAW data, which differ from the ground state's."}, "notes": ["The gradients are for atoms at rest. Vzz is the tensor's principal value of largest size. A coupling is the size of eQVzz/h, for the isotope's tabulated quadrupole moment Q (Stone, IAEA, INDC(NDS)-0833, 2021). A site's number counts its element's sites in the structure's order.", "Spin–orbit coupling is left out, which can move the gradients at and beside Au. In our tests it moved some heavy elements' by next to nothing, and Bi's in Bi₂Se₃ by over half."], "caution": "Some of these results are doubtful; see the notes after them.", "values": {"sites": {"Ba1": {"Vzz_1e21_V_per_m2": 5.19, "asymmetry": 0.77, "isotope": "137Ba", "quadrupole_coupling_size_MHz": 29.6, "highest_NQR_line_MHz": 16.2}, "Ba2": {"Vzz_1e21_V_per_m2": -12.4, "asymmetry": 0.11, "isotope": "137Ba", "quadrupole_coupling_size_MHz": 70.7, "highest_NQR_line_MHz": 35.4}, "Au": {"Vzz_1e21_V_per_m2": 14.8, "asymmetry": 0.5, "Vzz_axis": "towards a neighbouring Ba", "isotope": "197Au", "quadrupole_coupling_size_MHz": 195, "highest_NQR_line_MHz": 102}, "N": {"Vzz_1e21_V_per_m2": -0.1, "asymmetry": 0.0, "isotope": "14N", "quadrupole_coupling_size_MHz": 0.05, "highest_NQR_line_MHz": 0.037}}}, "structure": {"cell": {"a": 14.13, "c": 13.55}, "sites": [["Ba", "18f", 0.0297, 0.2207, 0.3978], ["Ba", "18f", 0.0439, 0.185, 0.8886], ["Au", "18f", 0.0528, 0.2725, 0.6482], ["N", "3a", 0, 0, 0]], "relaxed_in": "r²SCAN", "starting_structure": "a calculated one from the Alexandria database"}, "ground_state": {"method": "r²SCAN", "program": "dft", "energy_above_hull_meV_per_atom": 23, "magnetic_order": "none"}, "notes_on_the_results": {"notes": ["By Löwdin's projections in the DFT code, Au's d orbitals hold 9.70 electrons, and dxy + dx²−y² − (dxz + dyz)/2 − dz² is +0.02, with z along the axis of Vzz. These counts move charge from anions to cations, so they compare only between sites with like neighbours, and to about 0.03 electron. A positive imbalance makes Vzz more positive, but uneven p orbitals, which aren't counted, often outweigh it.", "The gradient at Au is less sure than the known error says. Those of linear gold(I) were 11 to 38% too small, and those of square-planar gold(III) up to 1.9 mm/s off, most of all where the measured one is near zero.", "At Ba1, Ba2 and N, a coarser mesh of k-points may change the gradient by up to a quarter, or by 0.04 × 10²¹ V/m² where it is small."]}, "run_times": {"this_property": ["r²SCAN single point with electric field gradients (19 atoms, 275 k-points): 29 s on 16 vCPUs (AMD EPYC).", "r²SCAN single point with electric field gradients on a coarser k-mesh as a check (19 atoms, 128 k-points): 2.5 min on 4 vCPUs (Intel Xeon).", "r²SCAN single point (19 atoms, 128 k-points): 39 s on 16 vCPUs (Intel Xeon).", "Together these used 28 vCPU-minutes."]}}